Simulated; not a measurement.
{"formula": "BaAu2Te2S6", "space_group": "P-1", "property": "band gap under pressure", "method": {"name": "r²SCAN+rVV10, from cells of slightly less and more volume with the shape and atoms relaxed, at 0 K", "program": "dft", "known_error": "In our tests of r²SCAN on nine mostly stiff crystals without moments, the gap's dE/d ln V was on average 1.0 eV from the measured one and its dE/dP 7 meV per GPa, though a soft crystal's error per GPa can be many times that."}, "notes": ["The slopes leave out spin–orbit coupling, which can change them.", "The remaining notes are on the crystal's structure and ground state.", "The gap in r²SCAN+rVV10 is typically 20 to 30% too narrow, by our tests.", "With spin–orbit coupling a gap in r²SCAN+rVV10 is usually too narrow, so it needn't be nearer the real one than the gap without."], "structure": {"cell": {"a": 7.32, "b": 7.456, "c": 8.05, "alpha": 118.72, "beta": 86.32, "gamma": 117.21}, "sites": [["Ba", "1a", 0, 0, 0], ["Au", "2i", 0.2185, 0.8726, 0.5174], ["Te", "2i", 0.3414, 0.668, 0.0339], ["S", "2i", 0.0911, 0.7912, 0.2236], ["S", "2i", 0.3607, 0.9295, 0.793], ["S", "2i", 0.3901, 0.5145, 0.2116]], "relaxed_in": "r²SCAN+rVV10", "starting_structure": "a calculated one from the Alexandria database"}, "values": {"gap_slope_with_pressure_meV_per_GPa": -461, "gap_slope_with_log_volume_eV": 2.96, "least_direct_gap_slope_with_log_volume_eV": 3.65, "hydrostatic_bulk_modulus_GPa": 6.4}, "ground_state": {"method": "r²SCAN+rVV10", "program": "dft", "energy_above_hull_meV_per_atom": 141, "band_gap_eV": 1.98, "band_gap_with_spin_orbit_eV": 1.87, "magnetic_order": "none"}, "notes_on_the_results": {"notes": ["With 2% less and more volume (steps of 0.02 in ln V), and the shape and atoms relaxed, the pressure changes by +0.12 and −0.13 GPa, which is a bulk modulus of 6.4 GPa. Each 1% of volume changes a by 0.37%, b by 0.25% and c by −0.13%, and the angles too.", "The r²SCAN+rVV10 gap changes by −60 meV when squeezed and by +58 meV when stretched, so dE/d ln V is 2.96 eV and dE/dP is −461.3 meV per GPa.", "The least direct gap changes by −73 meV when squeezed and by +73 meV when stretched, so its dE/d ln V is 3.65 eV and its dE/dP is −568.0 meV per GPa."]}, "run_times": {"this_property": ["r²SCAN+rVV10 relaxation in a fixed cell, 11 runs (11 atoms, 5×5×5 k-mesh): from 13 s (3 steps) to 52 s (6 steps) on 16 vCPUs, summing to 6.1 min.", "r²SCAN+rVV10 single point with band energies, 3 runs (11 atoms, bands at 39 k-points): from 8 s (3×3×3 k-mesh) to 10 s (36 k-points) on 16 vCPUs (Intel Xeon), summing to 27 s.", "Together these used 1.8 vCPU-hours."]}}